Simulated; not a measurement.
{"material": "amorphous Hf₀.₈Pr₀.₂O₁.₉ on GaN", "family": "amorphous insulators on GaN and silicon carbide", "design": {"channel": "GaN", "host": "Hf", "guest": "Pr", "share": 0.2, "nitrogen": 0}, "what": "one periodic stack of amorphous Hf₀.₈Pr₀.₂O₁.₉ and GaN(0001), with two interfaces", "formula": "Ga120Hf32Pr8H18N120O85", "method": "Quenched from the melt with the learned potential PET-MAD, and partly relaxed in r²SCAN (our DFT code) with the channel's inner planes held. The barriers use this stack's line-up, HSE06 edges for the channel, and dielectric-dependent PBE0 edges for the vibrating glass. The channel is two mirrored halves, whose backs are capped with hydrogen and face each other across a gap.", "check_against_measurements": {"summary": "Barriers for holes were compared with 18 photoemission values from three groups, mostly of simple oxides on GaN. A change of insulator within one group's values was 0.63 eV off, against 1.03 eV for predicting no change, but among the metal oxides alone it was hardly better than predicting no change. Barriers for electrons failed the same check (1.6 eV off, no better than no change), and oxynitrides, the interface's own dipole and the other properties are unchecked.", "properties": {"barrier for holes": {"bar": "missed, with an error in a change of 0.63 eV, where 0.5 was allowed and predicting no change gives 1.03", "least_change_taken_as_resolved": "0.65 eV"}}, "failed": {"barrier for electrons": "an error in a change of 1.63 eV, against a bar of 0.50 and 1.60 for predicting no change"}}, "known_limit": "Against 12 measured cases on GaN and SiC, ten of this method's conduction edges were within about 0.8 eV, as often high as low. MgO's was about 3 eV too low, and that of an oxide of Al and Ti 1.5 eV too high. So a change in the barrier for electrons between insulators was no better than predicting none. Where our DFT code holds a lanthanide's 4f shell in the core, it uses pslibrary's PAW files with an added f projector. That projector was set by agreement with VASP, so a repeat in VASP isn't wholly independent.", "caveats": ["The learned potential treated Pr as La. DFT has Pr with its 4f shell in the core, so the edges leave out any 4f levels.", "By our own rule, a cell is partly crystallised if its cations' strongest Bragg peak is over half a perfect crystal's. Glassy ones have 0.15 to 0.4 of it, and some lie between.", "The hybrid's gaps of these glasses can miss those of real films by about 2 eV either way. Silica's is 9.9 eV against a measured 8.9 (Afanas'ev and Stesmans, 2000), and MgO's barriers on GaN are 2.3 eV for holes and 0.1 for electrons, against a measured 1.2 and 2.8 (Supardan and colleagues, 2019)."], "against_photoemission": "This very pair wasn't compared. In the check's HfO₂ on GaN, the barrier for holes is 0.31 eV above the median of 2 series of measurements (whose values span 1.3 eV). This design may miss by another amount.", "quench_ps": 13.8, "partly_crystallised": false, "strongest_bragg_peak_of_the_cations": 0.261, "barriers_ev": {"electrons": 1.916, "holes": 1.03}, "r2scan_gap_at_one_k_point_ev": 2.331, "largest_force_left_ev_angstrom": 0.537, "structure_from_learned_potential": {"lattice_angstrom": [[9.567, 5.524, 0.0], [-9.567, 5.524, 0.0], [0.0, 0.0, 46.79]], "sites_fractional": [["Ga", 0.9961, 0.496, 0.598], ["Ga", 0.162, 0.8296, 0.6013], ["Ga", 0.9991, 0.9941, 0.5971], ["Ga", 0.1578, 0.3257, 0.6006], ["Ga", 0.3332, 0.6632, 0.5994], ["Ga", 0.3294, 0.1648, 0.6003], ["Ga", 0.4958, 0.4908, 0.6008], ["Ga", 0.6635, 0.8257, 0.5986], ["Ga", 0.4962, 0.9941, 0.5978], ["Ga", 0.6625, 0.3234, 0.5977], ["Ga", 0.8287, 0.6584, 0.6004], ["Ga", 0.8288, 0.1575, 0.598], ["N", 0.1659, 0.6647, 0.5866], ["N", 0.3294, 0.9973, 0.5866], ["N", 0.1661, 0.1662, 0.5855], ["N", 0.3277, 0.4921, 0.5869], ["N", 0.497, 0.8281, 0.5854], ["N", 0.497, 0.3277, 0.5859], ["N", 0.6615, 0.6583, 0.5863], ["N", 0.8303, 0.9914, 0.585], ["N", 0.6639, 0.1583, 0.5846], ["N", 0.829, 0.4924, 0.5851], ["N", 0.9951, 0.825, 0.5857], ["N", 0.9945, 0.3272, 0.5857], ["Ga", 0.167, 0.6672, 0.5445], ["Ga", 0.3322, 0.9997, 0.5445], ["Ga", 0.1674, 0.1676, 0.544], ["Ga", 0.3327, 0.4987, 0.5447], ["Ga", 0.4997, 0.8325, 0.5437], ["Ga", 0.4993, 0.3328, 0.5442], ["Ga", 0.6662, 0.6652, 0.5445], ["Ga", 0.8328, 0.9987, 0.5435], ["Ga", 0.6665, 0.1658, 0.5434], ["Ga", 0.8329, 0.4994, 0.5438], ["Ga", 0.9995, 0.8317, 0.5442], ["Ga", 0.9997, 0.3326, 0.5439], ["N", 0.0, 0.5, 0.5305], ["N", 0.1667, 0.8333, 0.5305], ["N", 0.0, 0.0, 0.5305], ["N", 0.1667, 0.3333, 0.5305], ["N", 0.3333, 0.6667, 0.5305], ["N", 0.3333, 0.1667, 0.5305], ["N", 0.5, 0.5, 0.5305], ["N", 0.6667, 0.8333, 0.5305], ["N", 0.5, 0.0, 0.5305], ["N", 0.6667, 0.3333, 0.5305], ["N", 0.8333, 0.6667, 0.5305], ["N", 0.8333, 0.1667, 0.5305], ["Ga", 0.0, 0.5, 0.4886], ["Ga", 0.1667, 0.8333, 0.4886], ["Ga", 0.0, 0.0, 0.4886], ["Ga", 0.1667, 0.3333, 0.4886], ["Ga", 0.3333, 0.6667, 0.4886], ["Ga", 0.3333, 0.1667, 0.4886], ["Ga", 0.5, 0.5, 0.4886], ["Ga", 0.6667, 0.8333, 0.4886], ["Ga", 0.5, 0.0, 0.4886], ["Ga", 0.6667, 0.3333, 0.4886], ["Ga", 0.8333, 0.6667, 0.4886], ["Ga", 0.8333, 0.1667, 0.4886], ["N", 0.1667, 0.6667, 0.4749], ["N", 0.3333, 1.0, 0.4749], ["N", 0.1667, 0.1667, 0.4749], ["N", 0.3333, 0.5, 0.4749], ["N", 0.5, 0.8333, 0.4749], ["N", 0.5, 0.3333, 0.4749], ["N", 0.6667, 0.6667, 0.4749], ["N", 0.8333, 1.0, 0.4749], ["N", 0.6667, 0.1667, 0.4749], ["N", 0.8333, 0.5, 0.4749], ["N", 0.0, 0.8333, 0.4749], ["N", 1.0, 0.3333, 0.4749], ["Ga", 0.1667, 0.6667, 0.4331], ["Ga", 0.3333, 1.0, 0.4331], ["Ga", 0.1667, 0.1667, 0.4331], ["Ga", 0.3333, 0.5, 0.4331], ["Ga", 0.5, 0.8333, 0.4331], ["Ga", 0.5, 0.3333, 0.4331], ["Ga", 0.6667, 0.6667, 0.4331], ["Ga", 0.8333, 1.0, 0.4331], ["Ga", 0.6667, 0.1667, 0.4331], ["Ga", 0.8333, 0.5, 0.4331], ["Ga", 0.0, 0.8333, 0.4331], ["Ga", 1.0, 0.3333, 0.4331], ["N", 0.0, 0.5, 0.4194], ["N", 0.1667, 0.8333, 0.4194], ["N", 0.0, 0.0, 0.4194], ["N", 0.1667, 0.3333, 0.4194], ["N", 0.3333, 0.6667, 0.4194], ["N", 0.3333, 0.1667, 0.4194], ["N", 0.5, 0.5, 0.4194], ["N", 0.6667, 0.8333, 0.4194], ["N", 0.5, 0.0, 0.4194], ["N", 0.6667, 0.3333, 0.4194], ["N", 0.8333, 0.6667, 0.4194], ["N", 0.8333, 0.1667, 0.4194], ["Ga", 0.0, 0.5, 0.3776], ["Ga", 0.1667, 0.8333, 0.3776], ["Ga", 0.0, 0.0, 0.3776], ["Ga", 0.1667, 0.3333, 0.3776], ["Ga", 0.3333, 0.6667, 0.3776], ["Ga", 0.3333, 0.1667, 0.3776], ["Ga", 0.5, 0.5, 0.3776], ["Ga", 0.6667, 0.8333, 0.3776], ["Ga", 0.5, 0.0, 0.3776], ["Ga", 0.6667, 0.3333, 0.3776], ["Ga", 0.8333, 0.6667, 0.3776], ["Ga", 0.8333, 0.1667, 0.3776], ["N", 0.1667, 0.6667, 0.3639], ["N", 0.3333, 1.0, 0.3639], ["N", 0.1667, 0.1667, 0.3639], ["N", 0.3333, 0.5, 0.3639], ["N", 0.5, 0.8333, 0.3639], ["N", 0.5, 0.3333, 0.3639], ["N", 0.6667, 0.6667, 0.3639], ["N", 0.8333, 1.0, 0.3639], ["N", 0.6667, 0.1667, 0.3639], ["N", 0.8333, 0.5, 0.3639], ["N", 0.0, 0.8333, 0.3639], ["N", 1.0, 0.3333, 0.3639], ["H", 0.3333, 1.0, 0.3421], ["H", 0.1667, 0.1667, 0.3421], ["H", 0.3333, 0.5, 0.3421], ["H", 0.5, 0.8333, 0.3421], ["H", 0.6667, 0.6667, 0.3421], ["H", 0.6667, 0.1667, 0.3421], ["H", 0.8333, 0.5, 0.3421], ["H", 0.0, 0.8333, 0.3421], ["H", 1.0, 0.3333, 0.3421], ["Ga", 0.0009, 0.5018, 0.0025], ["Ga", 0.1655, 0.83, 0.0006], ["Ga", 0.0022, 0.999, 0.0], ["Ga", 0.1678, 0.331, 0.9995], ["Ga", 0.3351, 0.6627, 0.9994], ["Ga", 0.3391, 0.1626, 0.9979], ["Ga", 0.4977, 0.4951, 0.9999], ["Ga", 0.6648, 0.8309, 0.0022], ["Ga", 0.5009, 0.9993, 0.0017], ["Ga", 0.669, 0.3324, 0.9979], ["Ga", 0.8307, 0.6648, 0.0002], ["Ga", 0.8294, 0.1619, 0.0038], ["N", 0.1697, 0.6656, 0.0143], ["N", 0.3317, 0.9964, 0.0141], ["N", 0.1711, 0.1652, 0.0123], ["N", 0.3318, 0.4962, 0.0135], ["N", 0.4992, 0.8313, 0.0143], ["N", 0.5017, 0.3305, 0.0128], ["N", 0.6646, 0.6635, 0.0142], ["N", 0.8348, 0.9968, 0.0146], ["N", 0.6655, 0.1667, 0.0146], ["N", 0.8313, 0.4991, 0.0136], ["N", 0.9987, 0.8311, 0.0131], ["N", 0.0001, 0.3311, 0.0139], ["Ga", 0.168, 0.6672, 0.0557], ["Ga", 0.3329, 0.0001, 0.0555], ["Ga", 0.1681, 0.1668, 0.0548], ["Ga", 0.3332, 0.4997, 0.0553], ["Ga", 0.4995, 0.8329, 0.0558], ["Ga", 0.5002, 0.3326, 0.0547], ["Ga", 0.6663, 0.6658, 0.0557], ["Ga", 0.8339, 0.9991, 0.0562], ["Ga", 0.6659, 0.1672, 0.056], ["Ga", 0.8321, 0.4994, 0.0554], ["Ga", 0.9998, 0.8329, 0.0554], ["Ga", 0.0009, 0.3336, 0.0558], ["N", 0.0, 0.5, 0.0692], ["N", 0.1667, 0.8333, 0.0692], ["N", 0.0, 0.0, 0.0692], ["N", 0.1667, 0.3333, 0.0692], ["N", 0.3333, 0.6667, 0.0692], ["N", 0.3333, 0.1667, 0.0692], ["N", 0.5, 0.5, 0.0692], ["N", 0.6667, 0.8333, 0.0692], ["N", 0.5, 0.0, 0.0692], ["N", 0.6667, 0.3333, 0.0692], ["N", 0.8333, 0.6667, 0.0692], ["N", 0.8333, 0.1667, 0.0692], ["Ga", 0.0, 0.5, 0.111], ["Ga", 0.1667, 0.8333, 0.111], ["Ga", 0.0, 0.0, 0.111], ["Ga", 0.1667, 0.3333, 0.111], ["Ga", 0.3333, 0.6667, 0.111], ["Ga", 0.3333, 0.1667, 0.111], ["Ga", 0.5, 0.5, 0.111], ["Ga", 0.6667, 0.8333, 0.111], ["Ga", 0.5, 0.0, 0.111], ["Ga", 0.6667, 0.3333, 0.111], ["Ga", 0.8333, 0.6667, 0.111], ["Ga", 0.8333, 0.1667, 0.111], ["N", 0.1667, 0.6667, 0.1247], ["N", 0.3333, 1.0, 0.1247], ["N", 0.1667, 0.1667, 0.1247], ["N", 0.3333, 0.5, 0.1247], ["N", 0.5, 0.8333, 0.1247], ["N", 0.5, 0.3333, 0.1247], ["N", 0.6667, 0.6667, 0.1247], ["N", 0.8333, 1.0, 0.1247], ["N", 0.6667, 0.1667, 0.1247], ["N", 0.8333, 0.5, 0.1247], ["N", 0.0, 0.8333, 0.1247], ["N", 1.0, 0.3333, 0.1247], ["Ga", 0.1667, 0.6667, 0.1665], ["Ga", 0.3333, 1.0, 0.1665], ["Ga", 0.1667, 0.1667, 0.1665], ["Ga", 0.3333, 0.5, 0.1665], ["Ga", 0.5, 0.8333, 0.1665], ["Ga", 0.5, 0.3333, 0.1665], ["Ga", 0.6667, 0.6667, 0.1665], ["Ga", 0.8333, 1.0, 0.1665], ["Ga", 0.6667, 0.1667, 0.1665], ["Ga", 0.8333, 0.5, 0.1665], ["Ga", 0.0, 0.8333, 0.1665], ["Ga", 1.0, 0.3333, 0.1665], ["N", 0.0, 0.5, 0.1802], ["N", 0.1667, 0.8333, 0.1802], ["N", 0.0, 0.0, 0.1802], ["N", 0.1667, 0.3333, 0.1802], ["N", 0.3333, 0.6667, 0.1802], ["N", 0.3333, 0.1667, 0.1802], ["N", 0.5, 0.5, 0.1802], ["N", 0.6667, 0.8333, 0.1802], ["N", 0.5, 0.0, 0.1802], ["N", 0.6667, 0.3333, 0.1802], ["N", 0.8333, 0.6667, 0.1802], ["N", 0.8333, 0.1667, 0.1802], ["Ga", 0.0, 0.5, 0.222], ["Ga", 0.1667, 0.8333, 0.222], ["Ga", 0.0, 0.0, 0.222], ["Ga", 0.1667, 0.3333, 0.222], ["Ga", 0.3333, 0.6667, 0.222], ["Ga", 0.3333, 0.1667, 0.222], ["Ga", 0.5, 0.5, 0.222], ["Ga", 0.6667, 0.8333, 0.222], ["Ga", 0.5, 0.0, 0.222], ["Ga", 0.6667, 0.3333, 0.222], ["Ga", 0.8333, 0.6667, 0.222], ["Ga", 0.8333, 0.1667, 0.222], ["N", 0.1667, 0.6667, 0.2357], ["N", 0.3333, 1.0, 0.2357], ["N", 0.1667, 0.1667, 0.2357], ["N", 0.3333, 0.5, 0.2357], ["N", 0.5, 0.8333, 0.2357], ["N", 0.5, 0.3333, 0.2357], ["N", 0.6667, 0.6667, 0.2357], ["N", 0.8333, 1.0, 0.2357], ["N", 0.6667, 0.1667, 0.2357], ["N", 0.8333, 0.5, 0.2357], ["N", 0.0, 0.8333, 0.2357], ["N", 1.0, 0.3333, 0.2357], ["H", 0.3333, 1.0, 0.2575], ["H", 0.1667, 0.1667, 0.2575], ["H", 0.3333, 0.5, 0.2575], ["H", 0.5, 0.8333, 0.2575], ["H", 0.6667, 0.6667, 0.2575], ["H", 0.6667, 0.1667, 0.2575], ["H", 0.8333, 0.5, 0.2575], ["H", 0.0, 0.8333, 0.2575], ["H", 1.0, 0.3333, 0.2575], ["Hf", 0.8126, 0.4628, 0.6587], ["O", 0.817, 0.5579, 0.6956], ["O", 0.0359, 0.8669, 0.9027], ["O", 0.4114, 0.5154, 0.8576], ["Pr", 0.7886, 0.3379, 0.785], ["O", 0.5555, 0.8189, 0.6887], ["O", 0.0369, 0.524, 0.7944], ["O", 0.9981, 0.0067, 0.9598], ["O", 0.4552, 0.2397, 0.906], ["O", 0.7735, 0.0949, 0.7959], ["O", 0.2343, 0.0503, 0.8502], ["Hf", 0.1177, 0.9502, 0.6681], ["O", 0.8721, 0.371, 0.8432], ["O", 0.9855, 0.426, 0.9081], ["Hf", 0.8413, 0.0008, 0.9401], ["O", 0.9961, 0.4969, 0.9631], ["Hf", 0.5028, 0.6946, 0.8364], ["O", 0.8205, 0.1165, 0.6371], ["Hf", 0.5103, 0.643, 0.6648], ["O", 0.4939, 0.9995, 0.9621], ["O", 0.5857, 0.6775, 0.7969], ["O", 0.5698, 0.1792, 0.7986], ["O", 0.958, 0.1703, 0.9147], ["Hf", 0.7586, 0.2066, 0.7164], ["O", 0.4217, 0.6327, 0.7333], ["Hf", 0.3033, 0.216, 0.7573], ["O", 0.1397, 0.5835, 0.6944], ["O", 0.1518, 0.1668, 0.6844], ["O", 0.9607, 0.9556, 0.8516], ["O", 0.675, 0.317, 0.9587], ["Hf", 0.4183, 0.5609, 0.7705], ["O", 0.9091, 0.2803, 0.747], ["Hf", 0.9522, 0.581, 0.8342], ["O", 0.6261, 0.6169, 0.6958], ["Pr", 0.2448, 0.5324, 0.8889], ["Hf", 0.4816, 0.1416, 0.6629], ["O", 0.3502, 0.6782, 0.9601], ["O", 0.3378, 0.6519, 0.6395], ["O", 0.0521, 0.8184, 0.7047], ["Hf", 0.9779, 0.1253, 0.6634], ["O", 0.8181, 0.6223, 0.6383], ["O", 0.356, 0.9258, 0.8119], ["O", 0.2575, 0.3665, 0.7743], ["Hf", 0.1668, 0.5108, 0.6601], ["O", 0.8263, 0.1521, 0.9636], ["O", 0.3324, 0.8452, 0.7146], ["Hf", 0.232, 0.9308, 0.7309], ["O", 0.0307, 0.0209, 0.6356], ["O", 0.2776, 0.1462, 0.7994], ["O", 0.9948, 0.4958, 0.6382], ["Hf", 0.3479, 0.3164, 0.6768], ["O", 0.7604, 0.8468, 0.9107], ["Hf", 0.3288, 0.8248, 0.9425], ["O", 0.7832, 0.0709, 0.8621], ["O", 0.4428, 0.7744, 0.8715], ["Hf", 0.8087, 0.9758, 0.8268], ["O", 0.8164, 0.6651, 0.9598], ["Pr", 0.1217, 0.3753, 0.8154], ["Pr", 0.9068, 0.0573, 0.7572], ["Hf", 0.5511, 0.9903, 0.7902], ["O", 0.1552, 0.6366, 0.8454], ["O", 0.1477, 0.3249, 0.9595], ["O", 0.3223, 0.4825, 0.6807], ["O", 0.3148, 0.3773, 0.9049], ["Hf", 0.4864, 0.8337, 0.7283], ["O", 0.913, 0.9161, 0.6804], ["Hf", 0.2237, 0.7344, 0.7964], ["O", 0.6951, 0.1638, 0.9048], ["O", 0.4134, 0.805, 0.771], ["O", 0.1249, 0.0586, 0.7458], ["O", 0.5888, 0.9045, 0.825], ["Hf", 0.9815, 0.3263, 0.9452], ["O", 0.3572, 0.1526, 0.9586], ["Hf", 0.7553, 0.6758, 0.7794], ["O", 0.385, 0.0939, 0.7504], ["Pr", 0.2362, 0.8584, 0.869], ["O", 0.9009, 0.6419, 0.8699], ["O", 0.3237, 0.6053, 0.8067], ["O", 0.5097, 0.0018, 0.6379], ["O", 0.0152, 0.1264, 0.8089], ["O", 0.156, 0.8465, 0.6399], ["O", 0.1178, 0.3163, 0.6412], ["Hf", 0.6166, 0.4479, 0.7216], ["O", 0.5881, 0.0863, 0.6898], ["Hf", 0.4881, 0.4112, 0.8834], ["O", 0.5134, 0.337, 0.8468], ["O", 0.6596, 0.2957, 0.6371], ["Hf", 0.5784, 0.9857, 0.8778], ["O", 0.487, 0.061, 0.857], ["O", 0.6772, 0.8359, 0.9622], ["O", 0.8227, 0.0842, 0.6929], ["Hf", 0.6538, 0.9826, 0.6624], ["O", 0.8163, 0.6175, 0.744], ["O", 0.3063, 0.0476, 0.6889], ["Pr", 0.9985, 0.5602, 0.7279], ["O", 0.8024, 0.5561, 0.8043], ["O", 0.7035, 0.7747, 0.8492], ["Hf", 0.4241, 0.1561, 0.8284], ["Hf", 0.5431, 0.1671, 0.9335], ["O", 0.657, 0.5764, 0.9019], ["O", 0.0779, 0.7935, 0.8185], ["Hf", 0.8342, 0.7552, 0.7074], ["Hf", 0.6553, 0.6599, 0.9407], ["O", 0.6921, 0.3279, 0.7371], ["O", 0.7799, 0.827, 0.7417], ["O", 0.5496, 0.33, 0.6826], ["O", 0.481, 0.4786, 0.6405], ["O", 0.163, 0.8144, 0.9609], ["Pr", 0.2093, 0.163, 0.926], ["O", 0.6397, 0.0191, 0.7467], ["O", 0.5573, 0.4891, 0.7615], ["O", 0.6382, 0.813, 0.6382], ["O", 0.4322, 0.9611, 0.9095], ["O", 0.1998, 0.7087, 0.9099], ["Hf", 0.8927, 0.2694, 0.878], ["Hf", 0.8589, 0.797, 0.879], ["O", 0.5044, 0.5115, 0.961], ["O", 0.3378, 0.1769, 0.6407], ["O", 0.148, 0.7695, 0.7598], ["O", 0.8781, 0.8721, 0.7964], ["Pr", 0.9752, 0.6406, 0.9269], ["Hf", 0.0927, 0.9899, 0.8179], ["O", 0.3927, 0.3326, 0.7201], ["O", 0.0837, 0.3312, 0.8634], ["O", 0.8678, 0.3552, 0.6885]]}, "structure_after_r2scan": {"lattice_angstrom": [[9.567, 5.524, 0.0], [-9.567, 5.524, 0.0], [0.0, 0.0, 46.79]], "sites_fractional": [["Ga", 0.9986, 0.4992, 0.5984], ["Ga", 0.1647, 0.8331, 0.6015], ["Ga", 0.0021, 0.9979, 0.5972], ["Ga", 0.1608, 0.3295, 0.6009], ["Ga", 0.3355, 0.6664, 0.5998], ["Ga", 0.3323, 0.1681, 0.6007], ["Ga", 0.4986, 0.4944, 0.6013], ["Ga", 0.6657, 0.8291, 0.599], ["Ga", 0.4987, 0.9974, 0.5984], ["Ga", 0.6658, 0.3272, 0.5978], ["Ga", 0.8311, 0.6617, 0.6003], ["Ga", 0.8311, 0.1605, 0.5981], ["N", 0.1683, 0.6677, 0.5868], ["N", 0.3322, 0.0006, 0.5868], ["N", 0.1692, 0.1699, 0.5856], ["N", 0.3305, 0.4956, 0.5871], ["N", 0.4993, 0.8314, 0.5856], ["N", 0.4999, 0.3312, 0.5861], ["N", 0.6636, 0.6616, 0.5864], ["N", 0.8326, 0.9942, 0.585], ["N", 0.666, 0.1612, 0.5847], ["N", 0.8317, 0.4956, 0.585], ["N", 0.9979, 0.8285, 0.5858], ["N", 0.997, 0.3303, 0.5858], ["Ga", 0.1674, 0.6677, 0.5447], ["Ga", 0.3328, 0.0003, 0.5447], ["Ga", 0.1679, 0.1682, 0.5441], ["Ga", 0.333, 0.499, 0.545], ["Ga", 0.4998, 0.833, 0.544], ["Ga", 0.4996, 0.3333, 0.5444], ["Ga", 0.6663, 0.6656, 0.5447], ["Ga", 0.833, 0.9989, 0.5437], ["Ga", 0.6667, 0.1661, 0.5436], ["Ga", 0.8332, 0.4998, 0.5439], ["Ga", 0.9997, 0.832, 0.5443], ["Ga", 0.0001, 0.3331, 0.5441], ["N", 0.0, 0.5, 0.5305], ["N", 0.1667, 0.8333, 0.5305], ["N", 0.0, 0.0, 0.5305], ["N", 0.1667, 0.3333, 0.5305], ["N", 0.3333, 0.6667, 0.5305], ["N", 0.3333, 0.1667, 0.5305], ["N", 0.5, 0.5, 0.5305], ["N", 0.6667, 0.8333, 0.5305], ["N", 0.5, 0.0, 0.5305], ["N", 0.6667, 0.3333, 0.5305], ["N", 0.8333, 0.6667, 0.5305], ["N", 0.8333, 0.1667, 0.5305], ["Ga", 0.0, 0.5, 0.4886], ["Ga", 0.1667, 0.8333, 0.4886], ["Ga", 0.0, 0.0, 0.4886], ["Ga", 0.1667, 0.3333, 0.4886], ["Ga", 0.3333, 0.6667, 0.4886], ["Ga", 0.3333, 0.1667, 0.4886], ["Ga", 0.5, 0.5, 0.4886], ["Ga", 0.6667, 0.8333, 0.4886], ["Ga", 0.5, 0.0, 0.4886], ["Ga", 0.6667, 0.3333, 0.4886], ["Ga", 0.8333, 0.6667, 0.4886], ["Ga", 0.8333, 0.1667, 0.4886], ["N", 0.1667, 0.6667, 0.4749], ["N", 0.3333, 1.0, 0.4749], ["N", 0.1667, 0.1667, 0.4749], ["N", 0.3333, 0.5, 0.4749], ["N", 0.5, 0.8333, 0.4749], ["N", 0.5, 0.3333, 0.4749], ["N", 0.6667, 0.6667, 0.4749], ["N", 0.8333, 1.0, 0.4749], ["N", 0.6667, 0.1667, 0.4749], ["N", 0.8333, 0.5, 0.4749], ["N", 0.0, 0.8333, 0.4749], ["N", 1.0, 0.3333, 0.4749], ["Ga", 0.1667, 0.6667, 0.4331], ["Ga", 0.3333, 1.0, 0.4331], ["Ga", 0.1667, 0.1667, 0.4331], ["Ga", 0.3333, 0.5, 0.4331], ["Ga", 0.5, 0.8333, 0.4331], ["Ga", 0.5, 0.3333, 0.4331], ["Ga", 0.6667, 0.6667, 0.4331], ["Ga", 0.8333, 1.0, 0.4331], ["Ga", 0.6667, 0.1667, 0.4331], ["Ga", 0.8333, 0.5, 0.4331], ["Ga", 0.0, 0.8333, 0.4331], ["Ga", 1.0, 0.3333, 0.4331], ["N", 0.0, 0.5, 0.4194], ["N", 0.1667, 0.8333, 0.4194], ["N", 0.0, 0.0, 0.4194], ["N", 0.1667, 0.3333, 0.4194], ["N", 0.3333, 0.6667, 0.4194], ["N", 0.3333, 0.1667, 0.4194], ["N", 0.5, 0.5, 0.4194], ["N", 0.6667, 0.8333, 0.4194], ["N", 0.5, 0.0, 0.4194], ["N", 0.6667, 0.3333, 0.4194], ["N", 0.8333, 0.6667, 0.4194], ["N", 0.8333, 0.1667, 0.4194], ["Ga", 0.0, 0.5, 0.3776], ["Ga", 0.1667, 0.8333, 0.3776], ["Ga", 0.0, 0.0, 0.3776], ["Ga", 0.1667, 0.3333, 0.3776], ["Ga", 0.3333, 0.6667, 0.3776], ["Ga", 0.3333, 0.1667, 0.3776], ["Ga", 0.5, 0.5, 0.3776], ["Ga", 0.6667, 0.8333, 0.3776], ["Ga", 0.5, 0.0, 0.3776], ["Ga", 0.6667, 0.3333, 0.3776], ["Ga", 0.8333, 0.6667, 0.3776], ["Ga", 0.8333, 0.1667, 0.3776], ["N", 0.1667, 0.6667, 0.3639], ["N", 0.3333, 1.0, 0.3639], ["N", 0.1667, 0.1667, 0.3639], ["N", 0.3333, 0.5, 0.3639], ["N", 0.5, 0.8333, 0.3639], ["N", 0.5, 0.3333, 0.3639], ["N", 0.6667, 0.6667, 0.3639], ["N", 0.8333, 1.0, 0.3639], ["N", 0.6667, 0.1667, 0.3639], ["N", 0.8333, 0.5, 0.3639], ["N", 0.0, 0.8333, 0.3639], ["N", 1.0, 0.3333, 0.3639], ["H", 0.3333, 1.0, 0.3421], ["H", 0.1667, 0.1667, 0.3421], ["H", 0.3333, 0.5, 0.3421], ["H", 0.5, 0.8333, 0.3421], ["H", 0.6667, 0.6667, 0.3421], ["H", 0.6667, 0.1667, 0.3421], ["H", 0.8333, 0.5, 0.3421], ["H", 0.0, 0.8333, 0.3421], ["H", 1.0, 0.3333, 0.3421], ["Ga", 0.0023, 0.5038, 0.0014], ["Ga", 0.1669, 0.8328, 0.0002], ["Ga", 0.0082, 0.0059, 0.0001], ["Ga", 0.1688, 0.3354, 0.9997], ["Ga", 0.3387, 0.6675, 0.9989], ["Ga", 0.3423, 0.1665, 0.9984], ["Ga", 0.5007, 0.4989, 0.0002], ["Ga", 0.6728, 0.8371, 0.0014], ["Ga", 0.5039, 0.0028, 0.0014], ["Ga", 0.6724, 0.335, 0.9985], ["Ga", 0.8326, 0.6656, 0.0003], ["Ga", 0.8319, 0.1617, 0.002], ["N", 0.1717, 0.6681, 0.0138], ["N", 0.3336, 0.9984, 0.014], ["N", 0.1767, 0.1723, 0.013], ["N", 0.3344, 0.5007, 0.0133], ["N", 0.5047, 0.8351, 0.0137], ["N", 0.5055, 0.3345, 0.0132], ["N", 0.6675, 0.6671, 0.0141], ["N", 0.8396, 0.0008, 0.0149], ["N", 0.6696, 0.1686, 0.0144], ["N", 0.8347, 0.5015, 0.014], ["N", 0.0007, 0.8339, 0.013], ["N", 0.0003, 0.3331, 0.0136], ["Ga", 0.168, 0.6673, 0.0553], ["Ga", 0.3331, 0.0002, 0.0554], ["Ga", 0.1687, 0.1678, 0.0549], ["Ga", 0.3335, 0.5004, 0.0551], ["Ga", 0.5003, 0.8333, 0.0554], ["Ga", 0.5007, 0.3332, 0.0548], ["Ga", 0.6667, 0.6665, 0.0555], ["Ga", 0.8342, 1.0, 0.0561], ["Ga", 0.6669, 0.1674, 0.0557], ["Ga", 0.8327, 0.4998, 0.0554], ["Ga", 0.0, 0.8333, 0.0551], ["Ga", 0.0004, 0.3334, 0.0554], ["N", 0.0, 0.5, 0.0692], ["N", 0.1667, 0.8333, 0.0692], ["N", 0.0, 0.0, 0.0692], ["N", 0.1667, 0.3333, 0.0692], ["N", 0.3333, 0.6667, 0.0692], ["N", 0.3333, 0.1667, 0.0692], ["N", 0.5, 0.5, 0.0692], ["N", 0.6667, 0.8333, 0.0692], ["N", 0.5, 0.0, 0.0692], ["N", 0.6667, 0.3333, 0.0692], ["N", 0.8333, 0.6667, 0.0692], ["N", 0.8333, 0.1667, 0.0692], ["Ga", 0.0, 0.5, 0.111], ["Ga", 0.1667, 0.8333, 0.111], ["Ga", 0.0, 0.0, 0.111], ["Ga", 0.1667, 0.3333, 0.111], ["Ga", 0.3333, 0.6667, 0.111], ["Ga", 0.3333, 0.1667, 0.111], ["Ga", 0.5, 0.5, 0.111], ["Ga", 0.6667, 0.8333, 0.111], ["Ga", 0.5, 0.0, 0.111], ["Ga", 0.6667, 0.3333, 0.111], ["Ga", 0.8333, 0.6667, 0.111], ["Ga", 0.8333, 0.1667, 0.111], ["N", 0.1667, 0.6667, 0.1247], ["N", 0.3333, 1.0, 0.1247], ["N", 0.1667, 0.1667, 0.1247], ["N", 0.3333, 0.5, 0.1247], ["N", 0.5, 0.8333, 0.1247], ["N", 0.5, 0.3333, 0.1247], ["N", 0.6667, 0.6667, 0.1247], ["N", 0.8333, 1.0, 0.1247], ["N", 0.6667, 0.1667, 0.1247], ["N", 0.8333, 0.5, 0.1247], ["N", 0.0, 0.8333, 0.1247], ["N", 1.0, 0.3333, 0.1247], ["Ga", 0.1667, 0.6667, 0.1665], ["Ga", 0.3333, 1.0, 0.1665], ["Ga", 0.1667, 0.1667, 0.1665], ["Ga", 0.3333, 0.5, 0.1665], ["Ga", 0.5, 0.8333, 0.1665], ["Ga", 0.5, 0.3333, 0.1665], ["Ga", 0.6667, 0.6667, 0.1665], ["Ga", 0.8333, 1.0, 0.1665], ["Ga", 0.6667, 0.1667, 0.1665], ["Ga", 0.8333, 0.5, 0.1665], ["Ga", 0.0, 0.8333, 0.1665], ["Ga", 1.0, 0.3333, 0.1665], ["N", 0.0, 0.5, 0.1802], ["N", 0.1667, 0.8333, 0.1802], ["N", 0.0, 0.0, 0.1802], ["N", 0.1667, 0.3333, 0.1802], ["N", 0.3333, 0.6667, 0.1802], ["N", 0.3333, 0.1667, 0.1802], ["N", 0.5, 0.5, 0.1802], ["N", 0.6667, 0.8333, 0.1802], ["N", 0.5, 0.0, 0.1802], ["N", 0.6667, 0.3333, 0.1802], ["N", 0.8333, 0.6667, 0.1802], ["N", 0.8333, 0.1667, 0.1802], ["Ga", 0.0, 0.5, 0.222], ["Ga", 0.1667, 0.8333, 0.222], ["Ga", 0.0, 0.0, 0.222], ["Ga", 0.1667, 0.3333, 0.222], ["Ga", 0.3333, 0.6667, 0.222], ["Ga", 0.3333, 0.1667, 0.222], ["Ga", 0.5, 0.5, 0.222], ["Ga", 0.6667, 0.8333, 0.222], ["Ga", 0.5, 0.0, 0.222], ["Ga", 0.6667, 0.3333, 0.222], ["Ga", 0.8333, 0.6667, 0.222], ["Ga", 0.8333, 0.1667, 0.222], ["N", 0.1667, 0.6667, 0.2357], ["N", 0.3333, 1.0, 0.2357], ["N", 0.1667, 0.1667, 0.2357], ["N", 0.3333, 0.5, 0.2357], ["N", 0.5, 0.8333, 0.2357], ["N", 0.5, 0.3333, 0.2357], ["N", 0.6667, 0.6667, 0.2357], ["N", 0.8333, 1.0, 0.2357], ["N", 0.6667, 0.1667, 0.2357], ["N", 0.8333, 0.5, 0.2357], ["N", 0.0, 0.8333, 0.2357], ["N", 1.0, 0.3333, 0.2357], ["H", 0.3333, 1.0, 0.2575], ["H", 0.1667, 0.1667, 0.2575], ["H", 0.3333, 0.5, 0.2575], ["H", 0.5, 0.8333, 0.2575], ["H", 0.6667, 0.6667, 0.2575], ["H", 0.6667, 0.1667, 0.2575], ["H", 0.8333, 0.5, 0.2575], ["H", 0.0, 0.8333, 0.2575], ["H", 1.0, 0.3333, 0.2575], ["Hf", 0.8174, 0.4709, 0.6592], ["O", 0.8306, 0.5728, 0.6955], ["O", 0.9446, 0.8745, 0.9157], ["O", 0.4126, 0.5306, 0.8549], ["Pr", 0.8049, 0.3592, 0.7862], ["O", 0.5598, 0.8266, 0.6889], ["O", 0.0472, 0.5438, 0.7934], ["O", 0.0276, 0.0356, 0.9612], ["O", 0.4677, 0.2724, 0.9075], ["O", 0.7958, 0.1324, 0.7963], ["O", 0.2523, 0.0648, 0.854], ["Hf", 0.1265, 0.9611, 0.6679], ["O", 0.8779, 0.3983, 0.843], ["O", 0.9916, 0.4411, 0.9072], ["Hf", 0.8681, 0.9991, 0.9355], ["O", 0.9934, 0.4988, 0.9622], ["Hf", 0.5073, 0.7118, 0.8336], ["O", 0.8254, 0.1211, 0.6369], ["Hf", 0.516, 0.6503, 0.6657], ["O", 0.4965, 0.0085, 0.9621], ["O", 0.5921, 0.6778, 0.796], ["O", 0.5824, 0.2026, 0.8001], ["O", 0.9798, 0.1848, 0.914], ["Hf", 0.7725, 0.2181, 0.7172], ["O", 0.4353, 0.6538, 0.7351], ["Hf", 0.3274, 0.2293, 0.7604], ["O", 0.1498, 0.5933, 0.6951], ["O", 0.1572, 0.1762, 0.6842], ["O", 0.9639, 0.9669, 0.8538], ["O", 0.6804, 0.3204, 0.9597], ["Hf", 0.4275, 0.561, 0.7698], ["O", 0.9272, 0.2997, 0.747], ["Hf", 0.9659, 0.6107, 0.8354], ["O", 0.6341, 0.6272, 0.6966], ["Pr", 0.246, 0.5519, 0.8867], ["Hf", 0.4914, 0.1517, 0.6637], ["O", 0.3582, 0.6922, 0.9597], ["O", 0.3415, 0.6587, 0.6398], ["O", 0.0609, 0.8341, 0.7049], ["Hf", 0.9837, 0.1324, 0.6633], ["O", 0.822, 0.6275, 0.6381], ["O", 0.3712, 0.9386, 0.814], ["O", 0.2635, 0.3708, 0.7752], ["Hf", 0.172, 0.519, 0.661], ["O", 0.8364, 0.1465, 0.9621], ["O", 0.3414, 0.8619, 0.713], ["Hf", 0.2419, 0.9456, 0.7308], ["O", 0.0388, 0.0294, 0.6353], ["O", 0.2957, 0.1587, 0.8027], ["O", 0.0001, 0.5035, 0.6383], ["Hf", 0.3544, 0.3229, 0.678], ["O", 0.7152, 0.8793, 0.9053], ["Hf", 0.334, 0.8368, 0.9421], ["O", 0.7928, 0.0928, 0.8608], ["O", 0.452, 0.7941, 0.8688], ["Hf", 0.821, 0.9987, 0.826], ["O", 0.813, 0.6538, 0.9601], ["Pr", 0.134, 0.4007, 0.8144], ["Pr", 0.9315, 0.0808, 0.7593], ["Hf", 0.5633, 0.0168, 0.7886], ["O", 0.166, 0.6443, 0.8444], ["O", 0.1514, 0.3422, 0.9598], ["O", 0.3287, 0.4895, 0.6813], ["O", 0.3331, 0.4191, 0.9057], ["Hf", 0.4945, 0.8525, 0.7283], ["O", 0.9177, 0.9238, 0.6793], ["Hf", 0.2337, 0.7539, 0.7945], ["O", 0.7126, 0.1883, 0.9063], ["O", 0.4155, 0.8402, 0.769], ["O", 0.1472, 0.0785, 0.7475], ["O", 0.607, 0.9142, 0.8177], ["Hf", 0.977, 0.3267, 0.9436], ["O", 0.3669, 0.1647, 0.9593], ["Hf", 0.77, 0.6982, 0.7794], ["O", 0.4003, 0.0996, 0.7522], ["Pr", 0.281, 0.8745, 0.8652], ["O", 0.9268, 0.6823, 0.872], ["O", 0.3347, 0.6252, 0.8027], ["O", 0.516, 0.0101, 0.6384], ["O", 0.0312, 0.1453, 0.8102], ["O", 0.1634, 0.8546, 0.64], ["O", 0.1228, 0.3241, 0.6411], ["Hf", 0.6278, 0.4583, 0.7219], ["O", 0.5982, 0.0971, 0.6906], ["Hf", 0.495, 0.4366, 0.8826], ["O", 0.5268, 0.3563, 0.8478], ["O", 0.6665, 0.3031, 0.6371], ["Hf", 0.6072, 0.9962, 0.8835], ["O", 0.5208, 0.0745, 0.858], ["O", 0.7066, 0.8434, 0.962], ["O", 0.8313, 0.0944, 0.693], ["Hf", 0.6601, 0.9903, 0.663], ["O", 0.8178, 0.6275, 0.7439], ["O", 0.3152, 0.0651, 0.6894], ["Pr", 0.001, 0.5678, 0.7284], ["O", 0.8212, 0.5832, 0.8049], ["O", 0.7041, 0.7906, 0.8472], ["Hf", 0.4447, 0.1703, 0.8319], ["Hf", 0.5465, 0.1811, 0.9335], ["O", 0.6667, 0.6043, 0.9002], ["O", 0.0971, 0.8167, 0.8192], ["Hf", 0.8439, 0.7685, 0.7078], ["Hf", 0.6579, 0.6625, 0.9416], ["O", 0.7108, 0.3445, 0.7375], ["O", 0.8015, 0.8473, 0.7426], ["O", 0.5634, 0.3428, 0.6826], ["O", 0.4876, 0.4865, 0.6409], ["O", 0.1644, 0.8195, 0.9604], ["Pr", 0.2304, 0.2132, 0.9301], ["O", 0.6573, 0.0342, 0.7467], ["O", 0.5601, 0.4835, 0.7619], ["O", 0.6419, 0.8192, 0.6385], ["O", 0.4445, 0.9784, 0.9098], ["O", 0.2062, 0.7308, 0.9084], ["Hf", 0.8984, 0.2919, 0.876], ["Hf", 0.8351, 0.8045, 0.8794], ["O", 0.5053, 0.5144, 0.9612], ["O", 0.3446, 0.1825, 0.6409], ["O", 0.1494, 0.7803, 0.7586], ["O", 0.8895, 0.8923, 0.7971], ["Pr", 0.9804, 0.6522, 0.9268], ["Hf", 0.1086, 0.0119, 0.8221], ["O", 0.4019, 0.3378, 0.7207], ["O", 0.0877, 0.3489, 0.862], ["O", 0.8766, 0.3657, 0.6886]]}, "definitions": "The barrier for holes is the channel's valence edge less the insulator's, and that for electrons is the insulator's conduction edge less the channel's. By our own rule, the glass's valence edge passes over one filled level for every 20 anions, which in oxides usually puts it 0.2 to 0.7 eV under the highest, and with nitrogen can put it further. Its conduction edge passes over up to as many empty levels that are spread over fewer than ten atoms.", "run_times": ["r²SCAN and HSE06 on the channel's crystal in our DFT code (4 atoms): 11 s on 16 vCPUs (Intel Xeon).", "melt, quench and vibrations of the glass with PET-MAD, 6 runs (87 atoms): 1,270 to 1,957 s each on 4 vCPUs (AMD EPYC).", "r²SCAN relaxation of the glass in our DFT code, 6 runs (87 atoms): 166 to 411 s each on 16 vCPUs (AMD EPYC, Intel Xeon).", "levels of the glass in our DFT code, once with HSE06 and twice with dielectric-dependent PBE0, 6 runs (87 atoms): 377 to 955 s each on 16 vCPUs (AMD EPYC, Intel Xeon).", "melt and quench of the insulator on the channel with PET-MAD, 10 runs (293 atoms): 583 to 1,650 s each on 16 vCPUs (AMD EPYC, Intel Xeon).", "r²SCAN relaxation of the stack in our DFT code, 10 runs (383 atoms): 547 to 2,046 s each on 16 vCPUs (AMD EPYC, Intel Xeon)."]}